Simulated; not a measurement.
{"formula": "SnTa3(PO4)6", "space_group": "R3", "property": "relaxed structure and formation energy", "method": {"name": "r²SCAN", "program": "dft", "known_error": "On oxides and halides in our tests, it missed measured formation enthalpies by 0.07 eV per atom and volumes by 1% on average. Its competing phases and elements may have used any of our builds. Put on one zero, their energies agreed within 0.13 meV per atom in nine of ten, but about one magnetic run in fifty ended in another state."}, "notes": ["A learned potential took the relaxation's first steps, and DFT finished it. No distortion of lower symmetry was looked for, except any that an order of spins or orbitals brings, so the crystal may be unstable against one.", "The values with spin–orbit coupling rest on a further run, with no atom moved and the spins started along c. All the others leave it out.", "The hull is built from a list of measured and predicted phases of these elements, in the same method. Most of those were relaxed by a learned potential and then loosely by DFT, which in a few left the potential's cell as it was.", "In our tests the cohesive energies of 22 transition metals missed by 0.4 eV per atom on average, and a compound carries its elements' errors in proportion.", "A label such as Ta1 counts that element's sites, in the structure's order.", "Our list of phases has no other structure of this formula, so none was compared.", "The magnetic orders were compared without spin–orbit coupling, which is strong on Ta, and can change which is lowest.", "r²SCAN can choose the wrong magnetic order, or give one to a crystal that really has none."], "caution": "Some of these results are doubtful; see the notes after them.", "values": {"formation_energy_eV_per_atom": -2.57, "energy_above_hull_meV_per_atom": 3, "cohesive_energy_eV_per_atom": 5.97, "band_gap_eV": 0.16, "gap_is_direct": false, "least_direct_gap_eV": 0.19, "density_g_per_cm3": 4.22, "volume_Å3_per_atom": 14.25, "magnetic_order": "ferromagnetic", "kind_of_order_is_decided_in_this_method": false, "net_moment_μB_per_formula_unit": 1.0, "formation_energy_with_spin_orbit_eV_per_atom": -2.568, "band_gap_with_spin_orbit_eV": 0.13, "dimensions_of_bonding": 3, "is_polar": true, "nearest_neighbours_Å": {"P–O": 1.51, "Ta–O": 1.95, "Sn–O": 2.02}, "neighbours": {"Sn": "6 O (3 at 2.02 and 3 at 2.03 Å) [SnO₆ octahedron]", "Ta1 and Ta2": "6 O at 1.95 to 1.98 Å [TaO₆ octahedron]", "Ta3": "6 O (3 at 2.01 and 3 at 2.02 Å) [TaO₆ octahedron, angles 86 to 93°]", "P1 and P2": "4 O at 1.51 to 1.54 Å", "O1, O2, O3, O5, O6 and O7": "1 P at 1.52 to 1.54 Å and 1 Ta at 1.95 to 2.02 Å (P–O–Ta 150 to 161°)", "O4 and O8": "1 P at 1.51 to 1.52 Å and 1 Sn at 2.02 to 2.03 Å (P–O–Sn 145°)"}, "lowest_mixture_of_other_formulas": [{"formula": "SnTa(PO4)3", "space_group": "R3c", "share_of_atoms": 0.5, "formation_energy_eV_per_atom": -2.482, "structure_is_from": "the Materials Project"}, {"formula": "TaO(PO4)", "space_group": "Pnma", "share_of_atoms": 0.412, "formation_energy_eV_per_atom": -2.812, "structure_is_from": "the Materials Project"}, {"formula": "P2O5", "space_group": "Pnma", "share_of_atoms": 0.082, "formation_energy_eV_per_atom": -2.118, "structure_is_from": "the Materials Project"}, {"formula": "P", "share_of_atoms": 0.006}], "energy_above_that_mixture_meV_per_atom": 3}, "structure": {"cell": {"a": 8.702, "c": 22.167}, "sites": [["Sn", "3a", 0, 0, -0.0007], ["Ta", "3a", 0, 0, 0.2152], ["Ta", "3a", 0, 0, 0.4995], ["Ta", "3a", 0, 0, 0.7137], ["P", "9b", 0.0016, 0.2872, 0.6076], ["P", "9b", 0.005, 0.7203, 0.1052], ["O", "9b", 0.0098, 0.1889, 0.5512], ["O", "9b", 0.0098, 0.1899, 0.2649], ["O", "9b", 0.0474, 0.8342, 0.7628], ["O", "9b", 0.0597, 0.8439, 0.0511], ["O", "9b", 0.1547, 0.6788, 0.1163], ["O", "9b", 0.1586, 0.6807, 0.8287], ["O", "9b", 0.1629, 0.4559, 0.3299], ["O", "9b", 0.1767, 0.4593, 0.6121]], "relaxed_in": "r²SCAN", "before_relaxation": {"source": "a guess, made by putting other elements into another crystal's structure, and relaxing or resizing it with learned potentials", "space_group": "R3", "cell": {"a": 8.679, "c": 22.348}, "sites": [["Sn", "3a", 0, 0, 0], ["Ta", "3a", 0, 0, 0.2148], ["Ta", "3a", 0, 0, 0.4997], ["Ta", "3a", 0, 0, 0.7137], ["P", "9b", 0.0009, 0.2847, 0.6071], ["P", "9b", 0.0017, 0.7191, 0.1058], ["O", "9b", 0.0166, 0.1903, 0.5514], ["O", "9b", 0.0228, 0.1956, 0.2644], ["O", "9b", 0.0419, 0.8357, 0.7618], ["O", "9b", 0.0533, 0.8389, 0.0514], ["O", "9b", 0.1538, 0.681, 0.1176], ["O", "9b", 0.1657, 0.6953, 0.8282], ["O", "9b", 0.1703, 0.4651, 0.3284], ["O", "9b", 0.1715, 0.4605, 0.6131]]}}, "notes_on_the_results": {"notes": ["Through its 6 O, Sn shares corners with 6 P. Through its 6 O, each Ta shares corners with 6 P. Through its 4 O, each P shares corners with 1 Sn and 3 Ta.", "The formation energy is relative to grey Sn, bcc Ta, black P (measured enthalpies usually start from red P or else from white P, which lies higher) and O₂ molecules.", "The relaxed crystal is itself among the listed phases, one built by analogy with a form of Ta₃SbP₆O₂₄.", "The magnetic order is undecided, since the lowest states are too close to rank with confidence.", "The band gap is indirect, from a point near k = (0.39, −0.17, 0.06) to the zone-boundary point k = (0, 0.5, 1). Both edges of the gap belong to the majority spin. The least direct gap within one spin lies at a point near k = (0.16, 0.26, 0.28). Here k is in the reciprocal axes of the conventional cell.", "Spin–orbit coupling changes the gap by at most a third, and on average narrows the direct gaps by under a third of the least one, so the bands are taken not to be inverted by it.", "Without a U, the gap in r²SCAN of a compound with moments on an open d shell can be several times too narrow."]}, "run_times": {"relaxation_and_ground_state": ["The learned potential PET-MAD, first guess at the structure, which DFT may not use (34 atoms): 13 s on 4 vCPUs (Intel Xeon).", "r²SCAN single point, 9 runs: from 12 s (34 atoms, 3×3×3 k-mesh, spin-polarised, light settings) to 49 s (68 atoms, 16 k-points, spin-polarised, light settings) on 16 vCPUs (AMD EPYC), summing to 4.6 min.", "r²SCAN single point (34 atoms, 3×3×3 k-mesh, light settings): 16 s on 4 vCPUs (AMD EPYC).", "r²SCAN relaxation, 3 runs (34 atoms): from 24 s (98 k-points, 2 steps) to 98 s (98 k-points, spin-polarised, 10 steps) on 16 vCPUs (AMD EPYC), summing to 2.5 min.", "r²SCAN single point with band energies, 4 runs (34 atoms, spin-polarised): from 23 s (3×3×3 k-mesh, bands at 15 k-points) to 69 s (98 k-points, bands at 15 k-points) on 16 vCPUs (AMD EPYC), summing to 3.4 min.", "r²SCAN+SOC single point with band energies, 2 runs (34 atoms, 3×3×3 k-mesh): 4.2 min (bands at 15 k-points) and 49 min (with a search for the band edges over many further k-points) on 16 vCPUs (AMD EPYC).", "r²SCAN single point (34 atoms, 98 k-points, spin-polarised): 39 s on 16 vCPUs (AMD EPYC).", "Together these used 17 vCPU-hours."]}}